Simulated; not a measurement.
{"formula": "LaCo2Si", "space_group": "Cmcm", "property": "orbital make-up of the electronic states", "method": {"name": "r²SCAN, with Löwdin's projections of the states", "program": "our DFT code", "known_error": "In our tests on 61 crystals, our DFT code and VASP agreed within 0.05 eV on a centre and 1 point on a share nine times in ten, but another choice of orbitals often changes a share by 10 to 60% of itself, and typically moves a centre by 0.1 eV, or by 0.3 for an early metal's d and 0.7 for a metal's p."}, "notes": ["Our DFT code projects the states on free atoms' orbitals, made orthogonal by Löwdin's method, and our own script averages over energy, so counts and shares are approximate.", "A shell's centre is the mean energy of the middle 80% of its filled states, over all its element's atoms, and its marks are the means around their 10% and 90% points. Its count includes its share of the bonds, so a formally empty shell has one too.", "Energies are from the Fermi level, and states are counted down to −12 eV, or −17 for La 5d and Si 3p. A shell may have gaps between its marks, so its centre is a mean and needn't be a level. Weight in a distant band can pull a mark far out, and the centre too.", "Densities of states are of both spins, and are converged to about 5%, except beside narrow peaks and in dips. Those at the Fermi level are averaged over about 0.1 eV, so beside a steep edge they take in its tail.", "The rest of the states lies in shells that aren't named, such as most elements' outer s, or in no orbital, as between the atoms. Most metals' empty p shells aren't projected on, so their neighbours' counts and shares take in part of that weight.", "The d shell of La is wide enough to take in part of the neighbours' states, so its weight in the filled states and at the Fermi level can be too high.", "The f shell of La is empty in the free atom, so its count is mixed in from other states, and its weight in the filled states and at the Fermi level depends much on the projection.", "The remaining notes are on the crystal's structure and ground state.", "r²SCAN puts the magnetic metals Cr, Fe and Co too low in energy beside many of their compounds, so one that has been made can seem unstable, most of all where that element is among its competing phases.", "r²SCAN can give a metal moments that are too large, or that the real one lacks, and can choose the wrong order."], "structure": {"cell": {"a": 4.138, "b": 16.53, "c": 4.009}, "sites": [["La", "4c", 0, 0.1037, 0.25], ["Co", "4c", 0, 0.4657, 0.25], ["Co", "4c", 0, 0.752, 0.25], ["Si", "4c", 0, 0.3149, 0.25]], "relaxed_in": "r²SCAN", "starting_structure": "a guess, made by putting other elements into a known structure and scaling its cell"}, "values": {"filled_shells": {"La 5d": {"electrons_per_atom": 2.4, "centre_eV": -2.47, "lower_mark_eV": -6.5, "upper_mark_eV": -0.6}, "La 4f": {"electrons_per_atom": 0.2, "centre_eV": -1.7, "lower_mark_eV": -4.0, "upper_mark_eV": -0.4}, "Co 3d": {"electrons_per_atom": 7.9, "centre_eV": -1.97, "lower_mark_eV": -3.5, "upper_mark_eV": -0.8}, "Si 3p": {"electrons_per_atom": 3.0, "centre_eV": -3.33, "lower_mark_eV": -6.0, "upper_mark_eV": -1.2}}, "states_at_the_fermi_level_per_eV_per_atom": 0.52, "mean_states_per_eV_per_atom_in_ranges_from_the_fermi_level": {"−1.5 to 0 eV": 1.26, "−0.3 to 0 eV": 0.55, "0 to 0.3 eV": 0.62, "0 to 1.5 eV": 0.81}, "shares_at_the_fermi_level_percent": {"Co 3d": 49, "La 5d": 21, "Si 3p": 14, "La 4f": 3, "the rest": 13}, "states_at_the_fermi_level_per_eV_per_atom_of_its_element": {"La 5d": 0.44, "La 4f": 0.053, "Co 3d": 0.51, "Si 3p": 0.3}}, "ground_state": {"method": "r²SCAN", "program": "our DFT code", "energy_above_hull_meV_per_atom": 90, "magnetic_order": "ferrimagnetic"}, "notes_on_the_results": {"notes": ["Within 1.5 eV of the Fermi level the density of states, per eV and atom and averaged over about 0.1 eV, is highest (2.03) at −1.35 eV. Within 1.5 eV of the Fermi level it is lowest (0.52) at −0.05 eV."]}, "run_times": {"this_property": ["Our DFT code, r²SCAN single point with density of states (8 atoms, 9×9×9 k-mesh, 16×16×16 k-mesh for the density of states, spin-polarised): 2.2 min on 16 vCPUs (Intel Xeon)."]}}